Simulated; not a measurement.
{"formula": "Y3RhIr2Ga2Sn", "space_group": "Amm2", "property": "optical response and colour of a metal", "method": {"name": "r²SCAN", "program": "dft", "known_error": "In our tests on 21 metals, its reflectance near 633 nm missed the measured one by 4 percentage points in the median, but by 19 to 28 in copper, TiN and AuAl₂, and in an earlier test by 38 in VN."}, "notes": ["The spectrum is that of independent particles, without local fields or spin–orbit coupling. The free electrons' damping isn't calculated, but taken as 0.1 eV. The transitions between bands are smeared by 0.1 eV, and their lifetimes, which would smooth peaks and dips, are left out.", "A reflectance is a flat surface's at normal incidence, and the colour is that of its mirror reflection in daylight. They and ε are means over polarisations. The film is free-standing and has that mean ε, and the sunlight is AM1.5G. The sphere is far smaller than the wavelength, and a value for a range is a mean over photon energy. The dip is the lowest clear local minimum from 390 to 750 nm, and its place is only rough.", "The lowest plasmon is taken as the first energy at which ε₁ rises through zero with an ε₂ under 2, or under 5 if that zero is sharp. The strongest peak of energy loss can lie far higher. Over 8 eV ε₁ often grazes zero, so the plasmon can be many eV wide, and another zero could have counted. Its energy hasn't been tested against measurement."], "values": {"unscreened_plasma_energy_of_free_electrons_eV": 3.47, "least_unscreened_plasma_energy_over_polarisations_eV": 2.57, "polarisation_of_plasmon_and_onset": "along a", "lowest_plasmon_eV": 15.1, "interband_onset_eV": null, "reflectance_percent": {"450 nm": 53, "550 nm": 46, "633 nm": 47, "650 nm": 51}, "permittivity_at_633_nm": {"ε1": 0.11, "ε2": 13}, "dip_in_reflectance": {"wavelength_nm": 590, "reflectance_percent": 42}, "interband_ε2": {"0.5 eV": 66, "0.75 eV": 55, "1 eV": 36, "1.25 eV": 26, "1.5 eV": 21, "2 eV": 13, "3 eV": 15, "5 eV": 8.5}, "colour_CIELAB": {"L*": 74, "a*": 0, "b*": -7, "C*": 7}, "sunlight_absorbed_by_an_opaque_piece_percent": 42, "daylight_through_a_10_nm_film_percent": 28, "width_of_hyperbolic_range_eV": 0.0, "absorption_of_a_small_sphere_in_water_um2_per_um3": {"400 to 700 nm": 15, "700 to 1350 nm": 6.0}, "mean_interband_ε2_from_800_to_2500_nm": 39}, "structure": {"cell": {"a": 3.887, "b": 12.524, "c": 7.273}, "sites": [["Y", "2a", 0, 0, 0], ["Y", "4d", 0, 0.2089, 0.3938], ["Rh", "2a", 0, 0, 0.6106], ["Ir", "4e", 0.5, 0.1678, 0.0974], ["Ga", "4e", 0.5, 0.127, 0.7251], ["Sn", "2b", 0.5, 0, 0.3526]], "relaxed_in": "r²SCAN", "starting_structure": "a calculated one from the Open Quantum Materials Database"}, "ground_state": {"method": "r²SCAN", "program": "dft", "energy_above_hull_meV_per_atom": 41, "magnetic_order": "none"}, "notes_on_the_results": {"notes": ["The free electrons' plasma energy is 3.47 eV (4.7 along a, 2.6 along b and 2.7 along c). The plasmon is given for light polarised along a, where the crystal conducts best. That polarisation's ε₁ first rises through zero at 1.33 eV, but with an ε₂ of 14 that is too damped to count as a plasmon. The lowest zero that is sharp, or has little loss, is the plasmon at 15.10 eV.", "Up to 8 eV, the mean ε₂ of the transitions between bands has a local peak of 20 at 2.5 eV. For light polarised along a, the ε₂ of the transitions between bands is already over 1 at 0.3 eV, the lowest energy that is looked at, so no onset is given. A clear window, in which it stays under 1 just above the plasmon, is looked for only where the plasmon lies under 5 eV.", "At 633 nm, by axis, ε is 2.6 + 18i along a, −1.7 + 11i along b and −0.49 + 11i along c. Depending on the polarisation, it reflects 50% along a, 47% along b and 45% along c, a contrast of 5 points.", "Between 0.5 and 5 eV, a small sphere of it in water absorbs with its most prominent peak at 1.96 eV, where its cross-section for each volume is 16 μm² per μm³ and ε is −1.7 + 11i for the polarisation that absorbs most. By 5 eV that cross-section has risen further, to 58. The sphere's plasmon needs ε₁ near −3.5 and a small ε₂.", "From 1.34 eV to 2.01 eV, ε₁ is negative for one polarisation and positive for another, and that is the widest of several such stretches. But to count as hyperbolic it has to be larger in size than ε₂ in both, and no such range is 0.05 eV wide. Within that stretch it comes nearest at 1.57 eV, where ε is 5.8 + 18i along a, −8.2 + 24i along b and −9.1 + 21i along c."]}, "run_times": {"this_property": ["r²SCAN single point with independent-particle optics (9 atoms, 360 k-points, 90-point k-mesh for the optics, 146 bands, k·p interpolation between the k-points): 2.1 min on 4 vCPUs (AMD EPYC)."]}}